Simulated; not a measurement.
{"formula": "MoPd12Sn3", "space_group": "P4/mmm", "property": "orbital make-up of the electronic states", "method": {"name": "r²SCAN, with Löwdin's projections of the states", "program": "our DFT code", "known_error": "In our tests on 61 crystals, our DFT code and VASP agreed within 0.05 eV on a centre and 1 point on a share nine times in ten, but another choice of orbitals often changes a share by 10 to 60% of itself, and typically moves a centre by 0.1 eV, or by 0.3 for an early metal's d and 0.7 for a metal's p."}, "notes": ["Our DFT code projects the states on free atoms' orbitals, made orthogonal by Löwdin's method, and our own script averages over energy, so counts and shares are approximate.", "A shell's centre is the mean energy of the middle 80% of its filled states, over all its element's atoms, and its marks are the means around their 10% and 90% points. Its count includes its share of the bonds, so a formally empty shell has one too.", "Energies are from the Fermi level, and states are counted down to −12 eV, or −17 for Mo 4d, Sn 5s and Sn 5p. A shell may have gaps between its marks, so its centre is a mean and needn't be a level. Weight in a distant band can pull a mark far out, and the centre too.", "Densities of states are of both spins, and are converged to about 5%, except beside narrow peaks and in dips. Those at the Fermi level are averaged over about 0.1 eV, so beside a steep edge they take in its tail.", "The rest of the states lies in shells that aren't named, such as most elements' outer s, or in no orbital, as between the atoms. Most metals' empty p shells aren't projected on, so their neighbours' counts and shares take in part of that weight.", "These states are calculated without spin–orbit coupling, which would split Sn 5p.", "The remaining notes are on the crystal's structure and ground state.", "r²SCAN can give a metal moments that are too large, or that the real one lacks, and can choose the wrong order."], "caution": "The crystal's structure or ground state is in some doubt; see the notes after the results.", "structure": {"cell": {"a": 3.975, "c": 15.951}, "sites": [["Mo", "1a", 0, 0, 0], ["Pd", "1c", 0.5, 0.5, 0], ["Pd", "1d", 0.5, 0.5, 0.5], ["Pd", "2h", 0.5, 0.5, 0.2456], ["Pd", "4i", 0, 0.5, 0.1187], ["Pd", "4i", 0, 0.5, 0.3734], ["Sn", "1b", 0, 0, 0.5], ["Sn", "2g", 0, 0, 0.2498]], "relaxed_in": "r²SCAN", "starting_structure": "a calculated one from the Alexandria database"}, "values": {"filled_shells": {"Mo 4d": {"electrons_per_atom": 5.0, "centre_eV": -2.93, "lower_mark_eV": -5.4, "upper_mark_eV": -0.4}, "Pd 4d": {"electrons_per_atom": 9.3, "centre_eV": -3.18, "lower_mark_eV": -5.1, "upper_mark_eV": -1.3}, "Sn 5s": {"electrons_per_atom": 1.4, "centre_eV": -7.93, "lower_mark_eV": -9.8, "upper_mark_eV": -1.4}, "Sn 5p": {"electrons_per_atom": 2.4, "centre_eV": -4.49, "lower_mark_eV": -6.2, "upper_mark_eV": -1.4}}, "states_at_the_fermi_level_per_eV_per_atom": 0.33, "mean_states_per_eV_per_atom_in_ranges_from_the_fermi_level": {"−1.5 to 0 eV": 0.72, "−0.3 to 0 eV": 0.29, "0 to 0.3 eV": 0.42, "0 to 1.5 eV": 0.54}, "shares_at_the_fermi_level_percent": {"Pd 4d": 45, "Mo 4d": 29, "Sn 5p": 17, "Sn 5s": 1, "the rest": 8}, "states_at_the_fermi_level_per_eV_per_atom_of_its_element": {"Mo 4d": 1.52, "Pd 4d": 0.19, "Sn 5s": 0.025, "Sn 5p": 0.29}}, "ground_state": {"method": "r²SCAN", "program": "our DFT code", "energy_above_hull_meV_per_atom": 30, "magnetic_order": "ferromagnetic", "kind_of_order_is_decided_in_this_method": false}, "notes_on_the_results": {"notes": ["Within 1.5 eV of the Fermi level the density of states, per eV and atom and averaged over about 0.1 eV, is highest (1.34) at the lower end of that range. Within 1.5 eV of the Fermi level it is lowest (0.27) at −0.15 eV.", "The remaining notes are on the crystal's structure and ground state.", "The magnetic order is undecided, since the lowest states are too close to rank with confidence."]}, "run_times": {"this_property": ["Our DFT code, r²SCAN single point with density of states (16 atoms, 243 k-points, 1,445-point k-mesh for the density of states, spin-polarised): 2.8 min on 16 vCPUs (Intel Xeon)."]}}